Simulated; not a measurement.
{"formula": "CaPd3S4", "space_group": "Pm-3n", "property": "optical response and colour of a metal", "method": {"name": "r²SCAN", "program": "dft", "known_error": "In our tests on 21 metals, its reflectance near 633 nm missed the measured one by 4 percentage points in the median, but by 19 to 28 in copper, TiN and AuAl₂, and in an earlier test by 38 in VN."}, "notes": ["The spectrum is that of independent particles, without local fields or spin–orbit coupling. The free electrons' damping isn't calculated, but taken as 0.1 eV. The transitions between bands are smeared by 0.1 eV, and their lifetimes, which would smooth peaks and dips, are left out.", "A reflectance is a flat surface's at normal incidence, and the colour is that of its mirror reflection in daylight. They and ε are means over polarisations. The film is free-standing and has that mean ε, and the sunlight is AM1.5G. The sphere is far smaller than the wavelength, and a value for a range is a mean over photon energy."], "caution": "Some of these results are doubtful; see the notes after them.", "structure": {"cell": {"a": 6.662}, "sites": [["Ca", "2a", 0, 0, 0], ["Pd", "6c", 0.25, 0, 0.5], ["S", "8e", 0.25, 0.25, 0.25]], "relaxed_in": "r²SCAN", "starting_structure": "a calculated one from the Open Quantum Materials Database"}, "values": {"unscreened_plasma_energy_of_free_electrons_eV": null, "lowest_plasmon_eV": null, "interband_onset_eV": null, "reflectance_percent": {"450 nm": 41, "550 nm": 40, "633 nm": 46, "650 nm": 45}, "permittivity_at_633_nm": {"ε1": 9.1, "ε2": 17}, "interband_ε2": {"0.5 eV": 8.3, "0.75 eV": 6.7, "1 eV": 7.4, "1.25 eV": 16, "1.5 eV": 13, "2 eV": 17, "3 eV": 11, "5 eV": 5.0}, "colour_CIELAB": {"L*": 71, "a*": 4, "b*": 1, "C*": 4}, "sunlight_absorbed_by_an_opaque_piece_percent": 58, "daylight_through_a_10_nm_film_percent": 32, "absorption_of_a_small_sphere_in_water_um2_per_um3": {"400 to 700 nm": 15, "700 to 1350 nm": 3.6}, "mean_interband_ε2_from_800_to_2500_nm": 10}, "ground_state": {"method": "r²SCAN", "program": "dft", "energy_above_hull_meV_per_atom": 31, "magnetic_order": "none"}, "notes_on_the_results": {"notes": ["In this method it is a semimetal, whose few free carriers depend on how the Fermi level is smeared. Their plasma energy comes out about 0.4 eV, which is too rough to count as a value, and the plasmon gets none either.", "Up to 8 eV, the mean ε₂ of the transitions between bands has local peaks of 15 at 1.3 eV, 17 at 2.0 eV and 7.1 at 6.1 eV. It is already over 1 at 0.3 eV, the lowest energy that is looked at, so no onset is given.", "The absorption of a small sphere of it in water has no strong, clear peak between 0.5 and 5 eV, but rises to 49 μm² per μm³ by 5 eV. The sphere's plasmon needs ε₁ near −3.5 and a small ε₂.", "The remaining notes are on the crystal's structure and ground state.", "The ground state's bands, in r²SCAN, touch or overlap only slightly, and that functional can close a real gap."]}, "run_times": {"this_property": ["r²SCAN single point with independent-particle optics (16 atoms, 108 k-points, 214 bands, k·p interpolation between the k-points): 70 s on 4 vCPUs (AMD EPYC)."]}}